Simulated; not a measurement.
{"formula": "Y2Co17C", "space_group": "C2/m", "property": "magnetic ground state among collinear orders", "method": {"name": "r²SCAN", "program": "dft", "known_error": "On metals of V to Ni other than oxides and halides in our tests, it told rightly whether a magnet has a net moment or is an antiferromagnet in 82 of 96, made strong magnets' net moments 14% too large on average, and gave moments to 13 of 22 that have no magnetic order. Its competing phases and elements may have used any of our builds. Put on one zero, their energies agreed within 0.13 meV per atom in nine of ten, but about one magnetic run in fifty ended in another state."}, "notes": ["The moments are spins alone, and a site's is that within a sphere whose radius is about 0.4 of its atom's shortest bond.", "A label such as Co1 counts that element's sites, in the structure's order.", "Moments that are too large can reverse the polarisation's sign, as they do in iron.", "r²SCAN puts the magnetic metals Cr, Fe and Co too low in energy beside many of their compounds, so one that has been made can seem unstable, most of all where that element is among its competing phases.", "In our tests r²SCAN made most magnetic metals' net moments too large, a few by over half. A weak moment can be several times too large, and even a large one may not be real."], "caution": "Some of these results are doubtful; see the notes after them.", "values": {"magnetic_order": "ferromagnetic", "kind_of_order_is_decided_in_this_method": true, "net_moment_μB_per_formula_unit": 28.56, "magnetisation_T": 1.36, "site_moments_μB": {"Y": -0.13, "Co1": 1.86, "Co2": 1.99, "Co3": 1.67, "Co4": 1.95, "Co5": 1.52, "Co6": 1.92, "Co7": 1.92, "C": 0.04}, "spin_polarisation_at_fermi_level_percent": -57, "list_of_orders": [{"order": "parallel spins", "energy_meV_per_magnetic_atom": 0}, {"order": "spins opposed in none of the Co1–Co7 pairs at 2.36 Å, none of the Co3–Co7 pairs at 2.37 Å, none of the Co2–Co3 pairs at 2.38 Å, none of the Co1–Co6 pairs at 2.39 Å and all of the Co1–Co4 pairs at 2.53 Å", "energy_meV_per_magnetic_atom": 97}, {"order": "spins opposed in none of the Co1–Co7 pairs at 2.36 Å, none of the Co3–Co7 pairs at 2.37 Å, none of the Co2–Co3 pairs at 2.38 Å, all of the Co1–Co6 pairs at 2.39 Å and none of the Co1–Co4 pairs at 2.53 Å", "energy_meV_per_magnetic_atom": 172}]}, "structure": {"cell": {"a": 9.454, "b": 8.436, "c": 6.216, "beta": 99.2}, "sites": [["Y", "4i", 0.3415, 0, 0.1476], ["Co", "2a", 0, 0, 0], ["Co", "4f", 0.25, 0.25, 0.5], ["Co", "4h", 0, 0.279, 0.5], ["Co", "4i", 0.0938, 0, 0.4041], ["Co", "4i", 0.344, 0, 0.65], ["Co", "8j", 0.0981, 0.2435, 0.1531], ["Co", "8j", 0.1438, 0.1429, 0.7897], ["C", "2d", 0, 0.5, 0.5]], "relaxed_in": "r²SCAN", "starting_structure": "a calculated one from the Materials Project"}, "ground_state": {"method": "r²SCAN", "program": "dft", "energy_above_hull_meV_per_atom": 54}, "notes_on_the_results": {"notes": ["By their coarse meshes of k-points, the list's energies can be several meV off.", "The polarisation is averaged over about 0.1 eV, and is negative since it favours the minority spin.", "This is the lowest state found from 33 collinear starts. The list's distances and energies, per Co, are from rougher runs with fewer k-points, on the structure relaxed from parallel spins. The list leaves out further states, from +194 up."]}}